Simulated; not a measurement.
{"formula": "Nb2Fe5AlB2", "space_group": "P4/mbm", "property": "electric field gradients and quadrupole couplings", "method": {"name": "r²SCAN", "program": "dft", "known_error": "In our tests on 74 crystals, none a known magnet or with a U, 83 quadrupole couplings lay typically 10% from the measured ones, but small ones can be far off, and in four salts with nearly degenerate d orbitals Fe's Mössbauer splittings were mostly 1.6 to 3 times too large."}, "notes": ["The gradients are for atoms at rest. Vzz is the tensor's principal value of largest size. A coupling is the size of eQVzz/h, for the isotope's tabulated quadrupole moment Q (Stone, IAEA, INDC(NDS)-0833, 2021). A site's number counts its element's sites in the structure's order.", "The remaining notes are on the crystal's structure and ground state.", "r²SCAN puts the magnetic metals Cr, Fe and Co too low in energy beside many of their compounds, so one that has been made can seem unstable, most of all where that element is among its competing phases."], "caution": "Some of these results are doubtful; see the notes after them.", "structure": {"cell": {"a": 8.634, "c": 2.907}, "sites": [["Nb", "4g", 0.177, 0.677, 0], ["Fe", "2c", 0, 0.5, 0.5], ["Fe", "8j", 0.0684, 0.22, 0.5], ["Al", "2a", 0, 0, 0], ["B", "4g", 0.3785, 0.8785, 0]], "relaxed_in": "r²SCAN", "starting_structure": "a calculated one from the Alexandria database"}, "values": {"sites": {"Nb": {"Vzz_1e21_V_per_m2": -3.92, "asymmetry": 0.5, "isotope": "93Nb", "quadrupole_coupling_size_MHz": 30.3, "highest_NQR_line_MHz": 4.95}, "Fe1": {"Vzz_1e21_V_per_m2": 6.54, "asymmetry": 0.2}, "Fe2": {"Vzz_1e21_V_per_m2": 2.9, "asymmetry": 0.8}, "Al": {"Vzz_1e21_V_per_m2": 0.44, "asymmetry": 0.0, "Vzz_axis": "along c", "isotope": "27Al", "quadrupole_coupling_size_MHz": 1.55, "highest_NQR_line_MHz": 0.465}, "B": {"Vzz_1e21_V_per_m2": 0.13, "asymmetry": 0.96, "isotope": "11B", "quadrupole_coupling_size_MHz": 0.131, "highest_NQR_line_MHz": 0.075}}}, "ground_state": {"method": "r²SCAN", "program": "dft", "energy_above_hull_meV_per_atom": 181, "magnetic_order": "ferromagnetic"}, "notes_on_the_results": {"notes": ["By Löwdin's projections, Al's p orbital along the axis of Vzz holds 0.79 electrons, and the two across it 0.88 each on average. These counts move charge from anions to cations, so they compare only between sites with like neighbours, and to about 0.03 electron. In our tests an imbalance of under 0.2 electron followed the gradient poorly.", "At Nb, Fe1, Fe2 and B, a coarser mesh of k-points may change the gradient by up to a quarter, or by 0.04 × 10²¹ V/m² where it is small.", "The gradients are those of the magnetic state, whose order, uneven filling of the orbitals or slight distortion can give a site a gradient or an asymmetry that the structure's symmetry forbids. Where it makes a site's atoms differ, the largest is given. Vzz runs from +4.05 to +6.54 at Fe1 and from +1.88 to +2.90 at Fe2. An NQR line leaves out the hyperfine field of that order, which would split it.", "Where the asymmetry is near 1, Vzz's sign and axis say little.", "The remaining notes are on the crystal's structure and ground state.", "DFT often gives a metal weak moments that the real one lacks, so this one's may not be real.", "In its magnetic order, a distortion shifts atoms by up to 0.03 Å, which is averaged out in the structure that is given."]}, "run_times": {"this_property": ["r²SCAN single point with electric field gradients, 2 runs (40 atoms, spin-polarised): 3.0 min (175 k-points) and 4.0 min (250 k-points) on 16 vCPUs (AMD EPYC).", "r²SCAN single point (40 atoms, 192 k-points, spin-polarised): 4.5 min on 16 vCPUs (AMD EPYC).", "Together these used 3.1 vCPU-hours."]}}